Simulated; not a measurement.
{"formula": "HfGa", "space_group": "Cmcm", "property": "electric field gradients and quadrupole couplings", "method": {"name": "r²SCAN", "program": "dft", "known_error": "In our tests on 74 crystals, 83 quadrupole couplings of various elements lay typically 10% from the measured ones, and within 25% four times in five, though small ones can be far off."}, "notes": ["The gradients are for atoms at rest. Vzz is the tensor's principal value of largest size. A coupling is the size of eQVzz/h, for the isotope's tabulated quadrupole moment Q (Stone, IAEA, INDC(NDS)-0833, 2021).", "Spin–orbit coupling is left out, which can move the gradients at and beside Hf. In our tests it moved some heavy elements' by next to nothing, and Bi's in Bi₂Se₃ by over half."], "caution": "Some of these results are doubtful; see the notes after them.", "structure": {"cell": {"a": 3.893, "b": 10.055, "c": 3.773}, "sites": [["Hf", "4c", 0, 0.1432, 0.25], ["Ga", "4c", 0, 0.4183, 0.25]], "relaxed_in": "r²SCAN", "starting_structure": "a calculated one from the Alexandria database"}, "values": {"sites": {"Hf": {"Vzz_1e21_V_per_m2": -4.83, "asymmetry": 0.99, "isotope": "177Hf", "quadrupole_coupling_size_MHz": 393, "highest_NQR_line_MHz": 75.3}, "Ga": {"Vzz_1e21_V_per_m2": -2.6, "asymmetry": 0.74, "Vzz_axis": "along a", "isotope": "69Ga", "quadrupole_coupling_size_MHz": 10.7, "highest_NQR_line_MHz": 5.85}}}, "ground_state": {"method": "r²SCAN", "program": "dft", "energy_above_hull_meV_per_atom": 0, "magnetic_order": "none"}, "notes_on_the_results": {"notes": ["By Löwdin's projections, Ga's p orbital along the axis of Vzz holds 0.92 electrons, and the two across it 0.83 each on average. These counts move charge from anions to cations, so they compare only between sites with like neighbours, and to about 0.03 electron. In our tests an imbalance of under 0.2 electron followed the gradient poorly.", "At Hf, a coarser mesh of k-points may change the gradient by up to a quarter, or by 0.04 × 10²¹ V/m² where it is small.", "Where the asymmetry is near 1, Vzz's sign and axis say little."]}, "run_times": {"this_property": ["r²SCAN single point with electric field gradients, 2 runs (4 atoms): 14 s (5,400 k-points) and 29 s (13,440 k-points) on 16 vCPUs (AMD EPYC).", "r²SCAN single point (4 atoms, 2,880 k-points): 48 s on 4 vCPUs (AMD EPYC).", "Together these used 15 vCPU-minutes."]}}